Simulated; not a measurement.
{"formula": "K2CaSi4O10", "space_group": "P-1", "property": "electric field gradients and quadrupole couplings", "method": {"name": "r²SCAN", "program": "dft", "known_error": "In our tests on 74 crystals, 83 quadrupole couplings of various elements lay typically 10% from the measured ones, and within 25% four times in five, though small ones can be far off."}, "notes": ["The gradients are for atoms at rest. Vzz is the tensor's principal value of largest size. A coupling is the size of eQVzz/h, for the isotope's tabulated quadrupole moment Q (Stone, IAEA, INDC(NDS)-0833, 2021). A site's number counts its element's sites in the structure's order.", "The remaining notes are on the crystal's structure and ground state.", "The gap in r²SCAN is typically 20 to 30% too narrow, by our tests."], "caution": "Some of these results are doubtful; see the notes after them.", "structure": {"cell": {"a": 7.094, "b": 8.455, "c": 10.266, "alpha": 104.63, "beta": 100.65, "gamma": 113.55}, "sites": [["K", "2i", 0.1567, 0.3191, 0.4991], ["K", "2i", 0.2087, 0.6893, 0.9254], ["Ca", "2i", 0.2562, 0.2073, 0.0922], ["Si", "2i", 0.1204, 0.8798, 0.2403], ["Si", "2i", 0.281, 0.6146, 0.3106], ["Si", "2i", 0.3129, 0.1419, 0.751], ["Si", "2i", 0.4106, 0.8159, 0.6383], ["O", "2i", 0.0728, 0.1302, 0.6902], ["O", "2i", 0.0806, 0.9104, 0.093], ["O", "2i", 0.1359, 0.6863, 0.2192], ["O", "2i", 0.1782, 0.3975, 0.2421], ["O", "2i", 0.2722, 0.6729, 0.4733], ["O", "2i", 0.2776, 0.9332, 0.6716], ["O", "2i", 0.3466, 0.0467, 0.361], ["O", "2i", 0.4039, 0.2124, 0.9178], ["O", "2i", 0.4215, 0.7065, 0.7408], ["O", "2i", 0.4658, 0.2776, 0.682]], "relaxed_in": "r²SCAN", "starting_structure": "a calculated one from the Open Quantum Materials Database"}, "values": {"sites": {"K1": {"Vzz_1e21_V_per_m2": 1.95, "asymmetry": 0.87, "Vzz_axis": "at 65° to its shortest bond (to O)", "isotope": "39K", "quadrupole_coupling_size_MHz": 2.84, "highest_NQR_line_MHz": 1.59}, "K2": {"Vzz_1e21_V_per_m2": 4.09, "asymmetry": 0.78, "Vzz_axis": "at 89° to its shortest bond (to O)", "isotope": "39K", "quadrupole_coupling_size_MHz": 5.96, "highest_NQR_line_MHz": 3.27}, "Ca": {"Vzz_1e21_V_per_m2": 3.57, "asymmetry": 0.58, "isotope": "43Ca", "quadrupole_coupling_size_MHz": 3.52, "highest_NQR_line_MHz": 0.728}, "Si1": {"Vzz_1e21_V_per_m2": -2.63, "asymmetry": 0.4}, "Si2": {"Vzz_1e21_V_per_m2": -3.82, "asymmetry": 0.17}, "Si3": {"Vzz_1e21_V_per_m2": -3.82, "asymmetry": 0.03}, "Si4": {"Vzz_1e21_V_per_m2": -3.89, "asymmetry": 0.07}, "O1": {"Vzz_1e21_V_per_m2": 8.08, "asymmetry": 0.25, "isotope": "17O", "quadrupole_coupling_size_MHz": 5.0, "highest_NQR_line_MHz": 1.48}, "O2": {"Vzz_1e21_V_per_m2": 4.24, "asymmetry": 0.18, "isotope": "17O", "quadrupole_coupling_size_MHz": 2.63, "highest_NQR_line_MHz": 0.783}, "O3": {"Vzz_1e21_V_per_m2": 8.06, "asymmetry": 0.25, "isotope": "17O", "quadrupole_coupling_size_MHz": 4.99, "highest_NQR_line_MHz": 1.48}, "O4": {"Vzz_1e21_V_per_m2": 4.13, "asymmetry": 0.35, "isotope": "17O", "quadrupole_coupling_size_MHz": 2.56, "highest_NQR_line_MHz": 0.75}, "O5": {"Vzz_1e21_V_per_m2": 8.32, "asymmetry": 0.26, "isotope": "17O", "quadrupole_coupling_size_MHz": 5.15, "highest_NQR_line_MHz": 1.52}, "O6": {"Vzz_1e21_V_per_m2": 8.52, "asymmetry": 0.41, "isotope": "17O", "quadrupole_coupling_size_MHz": 5.27, "highest_NQR_line_MHz": 1.53}, "O7": {"Vzz_1e21_V_per_m2": 8.12, "asymmetry": 0.28, "isotope": "17O", "quadrupole_coupling_size_MHz": 5.03, "highest_NQR_line_MHz": 1.49}, "O8": {"Vzz_1e21_V_per_m2": 3.93, "asymmetry": 0.16, "isotope": "17O", "quadrupole_coupling_size_MHz": 2.43, "highest_NQR_line_MHz": 0.726}, "O9": {"Vzz_1e21_V_per_m2": 3.88, "asymmetry": 0.38, "isotope": "17O", "quadrupole_coupling_size_MHz": 2.4, "highest_NQR_line_MHz": 0.702}, "O10": {"Vzz_1e21_V_per_m2": 8.59, "asymmetry": 0.38, "isotope": "17O", "quadrupole_coupling_size_MHz": 5.32, "highest_NQR_line_MHz": 1.55}}}, "ground_state": {"method": "r²SCAN", "program": "dft", "energy_above_hull_meV_per_atom": 0, "magnetic_order": "none"}, "notes_on_the_results": {"notes": ["Where the asymmetry is near 1, Vzz's sign and axis say little."]}, "run_times": {"this_property": ["r²SCAN single point with electric field gradients (34 atoms, 96 k-points): 23 s on 16 vCPUs (Intel Xeon)."]}}